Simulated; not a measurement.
{"formula": "Dy4Si2O7S3", "space_group": "I4_1/amd", "property": "effective masses", "method": {"name": "r²SCAN without spin–orbit coupling or phonons, as the bare bands' conductivity masses, averaged over each edge's carriers at 300 K", "program": "Our DFT code and BoltzTraP2 26.3.1"}, "notes": ["A carrier's mass is the harmonic mean over directions.", "The distance to the next band is the least at one k-point, among the states within 0.1 eV of the edge.", "A density-of-states mass gives the effective density of states at 300 K, and can lie under the conductivity mass where a band isn't parabolic.", "Real 4f levels, which are left out, can lie within the gap, and then take the place of a band edge.", "The remaining notes are on the crystal's structure and ground state.", "Dy is calculated as trivalent, with its 4f electrons held in the core, so their moment and levels are left out. Its PAW file is pslibrary's, regenerated with an added f projector that was set by agreement with VASP.", "The gap in r²SCAN is usually too narrow, but the 4f levels that are left out, above all Pr's and Tb's, can really lie inside a wide gap, and make the real one narrower still."], "caution": "Some of these results are doubtful; see the notes after them.", "values": {"electron_mass_mₑ": 1.5, "electron_masses_by_direction_mₑ": {"in the ab plane": 2.0, "along c": 1.0}, "electron_density_of_states_mass_mₑ": 1.6, "effective_density_of_conduction_states_at_300_K_per_cm3": 5.2e+19, "conduction_bottom_at": "Γ", "distance_to_the_next_conduction_band_eV": 0.2, "hole_mass_mₑ": 3.7, "hole_masses_by_direction_mₑ": {"in the ab plane": 4.2, "along c": 3.0}, "hole_density_of_states_mass_mₑ": 2.6, "effective_density_of_valence_states_at_300_K_per_cm3": 1e+20, "valence_top_at": "Γ", "distance_to_the_next_valence_band_eV": 0.0}, "structure": {"origin_choice": 2, "cell": {"a": 11.644, "c": 13.615}, "sites": [["Dy", "16g", 0.1722, 0.4222, 0.875], ["Dy", "16h", 0, 0.0134, 0.3408], ["Si", "16h", 0, 0.1247, 0.0961], ["O", "8e", 0, 0.25, 0.1484], ["O", "16h", 0, 0.0173, 0.1738], ["O", "32i", 0.1228, 0.1087, 0.0416], ["S", "4a", 0, 0.75, 0.125], ["S", "4b", 0, 0.25, 0.375], ["S", "16f", 0.3535, 0, 0]], "relaxed_in": "r²SCAN", "starting_structure": "a measured one from the Crystallography Open Database"}, "ground_state": {"method": "r²SCAN", "program": "our DFT code", "energy_above_hull_meV_per_atom": 0, "magnetic_order_without_4f_moments": "none"}, "notes_on_the_results": {"on_the_method": {"known_error": "We have no test on bands as narrow as its holes', whose masses depend strongly on the functional, and whose real carriers often hop as small polarons."}}, "run_times": {"this_property": ["Our DFT code, r²SCAN single point with band energies, 5 runs (64 atoms, 16 k-points): from 22 s (bands at 12 k-points) to 5.2 min (bands at 320 k-points) on 16 vCPUs (AMD EPYC), summing to 12 min.", "BoltzTraP2, band interpolation and Boltzmann transport (64 atoms, 8 bands, 122 irreducible k-points): 4 s on 4 vCPUs (AMD EPYC).", "Together these used 3.1 vCPU-hours."]}}